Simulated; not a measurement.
{"film": "amorphous In–Zn oxide (In:Zn = 2:1)", "defect": "one added H", "series": "Added H atoms in amorphous In–Zn oxide (In:Zn = 2:1), from site to site", "method": "Plane-wave PAW DFT in our DFT code, at the one k-point (¼, ¼, ¼) and at the film's own fixed lattice. r²SCAN found the structures, with the middle of a smooth cutoff at 330 eV in the searches and then at 540 eV. HSE06, DD-PBE0 and HISS are single points at those structures, at 510 eV. DD-PBE0 has 1/ε∞ = 0.246 of exact exchange, by the film's calculated ε∞, and HISS is a double range-separated hybrid. An even number of electrons was relaxed without spin, and then tested for a lower magnetic state in r²SCAN, but in the hybrids only at saddles with a narrow gap. \"HSE06, relaxed\" is no single point, but has each structure converged again in HSE06. At each charge DFT relaxed starting structures about the site, and for a full shell that stayed there a learned potential proposed more. The lowest form at the site was taken, which needn't be the lowest in the cell. Where hops were searched, it then settled, step by step, into any lower minimum that it reaches with its electrons kept, either over less than 0.2 eV or, if that minimum is no hop away, by a way no higher than its lowest hop. Values are for the settled form unless they say otherwise. H was searched throughout one sphere, of radius 3.5 Å about an O, so its forms lie at different places. At +1 it's a hydroxyl. At −1 it was searched as H⁻ on metal, and separately as a hydroxyl beside two electrons that metals trap within 4.2 Å of the H, and a level takes the lower of those in each method unless it says otherwise. That second search mostly began by drawing two metals together as the O between them made way. It had no learned potential, hops or settling, so how fast its form arises is unknown, and charge 0 wasn't started from it. A hop moves an O or H by over 1.5 Å to another site, or changes what an H is bonded to. It keeps any trapped electrons at every minimum and saddle on its way, and in r²SCAN has a barrier back of at least 0.15 eV. Its barrier is r²SCAN's highest saddle over the start, with no zero-point energy or correction for images. Where it has several, those within 0.1 eV of that one were tested too, and some lower ones, as where its prefactor is large. Its rate adds the waiting time over any of them that lengthens the wait by a quarter or more in some method. An untested one may still be the slowest. A rate is along that one way, and counts no time in any minimum but the start. A hop's end may fall further. A single hop may be undone, so these aren't the activation energies of diffusion. Climbing-image nudged elastic bands (NEBs) ran towards the likeliest neighbouring minima. A saddle was sought at each hump, and any that converged was relaxed down both sides, until saddles, or NEBs with no hump, joined the two ends, or a few rounds had run. The lowest hops found are given, with each sort of end in turn. Rates are from harmonic transition-state theory with quantum modes and no thermal expansion, times Skodje and Truhlar's tunnelling factor for a parabolic barrier. A prefactor is one saddle's rate divided by exp(−barrier/kT), so it includes the zero-point energy, which the barrier leaves out. Every method's rate has r²SCAN's prefactor, in which any other mode within 15 cm⁻¹ of zero counts as 15. The modes are the whole cell's, at the lower cutoff. Structures and charges are r²SCAN's. In, Ga and Zn count as bonded to O within 2.65, 2.35 and 2.5 Å, and to H within 2.45, 2.2 and 2.25. A bond to O is broken or made if it passes that by 0.15 Å on both sides. Coordinates are in Å from the O, the vacant site, the H or the middle of two H.", "film's_making": "The film is modelled by 8 cubic, periodic and stoichiometric cells of 168 atoms, with no surface and no hydrogen of their own. A learned potential cooled each from a melt, at 30 K/ps from 1,900 to 700 K, at no pressure. Most compositions were cooled more slowly, but those like this one then tend to crystallise. r²SCAN relaxed the cells to zero pressure, though a cube keeps a shear stress of about 1 GPa, and aged them: it put a vacancy (neutral, and +2) or a proton at each O, or a hydride beside each metal atom, relaxed, undid that and relaxed again, and kept any form that was over 0.04 eV lower with no O–O or metal–metal bond. A wider search can still find lower ones. A sputtered or ALD film isn't made so, and its structure may differ.", "known_errors": "At 34 sites r²SCAN's search was repeated with twice the effort and another seed. Of their 50 lowest barriers, 37 stayed within 0.05 eV. The rest moved by a median of 24%, and three several-fold, mostly as the defect began in another form. At the full cutoff and with opposite finite differences, 12 hops' r²SCAN prefactors moved by 0.08 of a decade (root mean square; 20%), but the harmonic approximation itself wasn't tested. Converged again in cells eight times as large, in r²SCAN at the lower cutoff, 61 barriers moved by 0.10 eV (root mean square; 12% of their mean), and most where the defect rearranges the film widely. Nine more had saddles whose filled level lay over r²SCAN's conduction edge or within 0.3 eV of it, and at least four of those ionised. Even with their electrons kept at the defect, the nine fell by 25% on average (17% in HSE06 at those structures), and two by over 75%. At the same structures, 31 r²SCAN barriers differed in VASP by 0.05 eV (root mean square; 6%). Against the RPA at the same structures, 36 barriers of defects with H were on average 12% lower in r²SCAN, and 7 to 8% in HSE06 and DD-PBE0, while HISS's scattered by 12%. For 24 of bare vacancies, the root mean square difference was 5% in HSE06 and DD-PBE0, 10% in r²SCAN and 14% in HISS. ", "lab_check": "We found no measurement of single hops in a film, or of H⁻'s, so only H⁺'s long-range diffusion was tested. For H⁺ in crystalline In₂O₃, HSE06's diffusivity at 450 °C was 6 times the measured one, within our bar of 30 times, but its activation energy was 44% (0.21 eV) too high, which misses our bar of 25%. In amorphous InGaZnO₄, HSE06's diffusivity (a geometric mean of eight cells) was off from four measured ones by a factor of 12 (from the logarithms' root mean square), within the bar of 30, being about 12 times too low at 100 °C and 19 times too high at 400. Its activation energy was 54% (0.44 eV) over the slope through those four, which misses the bar of 25%, and the other methods' were 46 to 68% over. The search was widened after the first comparison, in which HSE06 had a factor of 14 and 61%. The four are from one study, by way of a later paper's figure, of films rich in H whose ratio we took to be 1:1:1, and don't lie on one line: deuterium's slope up to 200 °C is 0.89 eV, and H's from 300 °C is 1.29. In crystalline ZnO, where we set no bar as measured slopes disagree, HSE06's diffusivity at 300 °C was about 85 times two measured ones, which traps may lower. Models of films' anneals and transistors' drift that were built on like calculations have missed their tests against measurements.", "cell": {"atoms": "In48 Zn24 O96", "side_Å": 13.05, "film's_density_g/cm³": 6.48}, "site": "cell 1, site 95, an O that was chosen at random, apart from its cell's others", "charges": [{"charge": "+1", "start": {"hydrogen_is": "a hydroxyl", "hydrogen": [{"nearest_O_Å": 0.98, "next_O_Å": 1.85, "between_those_O_Å": 2.81, "nearest_O's_metals": "Zn at 2.06 Å (4 O), In at 2.23 Å (6 O), In at 2.31 Å (6 O)", "Bader_charge_e": 0.61}]}, "search": "17 relaxations at neighbouring places, 40 NEBs and 51 saddles", "hops": [{"hop": "the proton moves to another O", "saddles_on_the_way": 1, "at_the_highest": "a rearrangement on the way", "H_moves_Å": [1.63], "film's_change": {"furthest_move": "In by 1.11 Å", "move_over_0.5_Å": "2 In", "bonds_broken": "2 In–O", "bonds_made": "3 In–O"}, "saddle": {"its_unstable_mode_moves_most": "O", "hydrogen": [{"nearest_O_Å": 0.991, "next_O_Å": 1.8, "between_those_O_Å": 2.73, "nearest_O's_metals": "In at 2.09 Å (5 O), In at 2.12 Å (6 O)", "Bader_charge_e": 0.61}], "moving_O's_metals": "In at 2.10 Å (5 O), In at 2.17 Å (6 O)", "atoms_within_3.5_Å_of_the_moving_O_xyz": "O 0.00 0.00 0.00; In 2.10 0.08 0.03; In -1.12 -1.06 1.53; In -0.90 -1.27 -2.23; O -0.94 -2.59 -0.05; O -2.66 0.21 0.73; In -2.06 1.65 -1.05; Zn -0.02 1.56 2.39; O 1.86 0.70 2.09; O -0.94 0.77 -2.69; O -0.29 2.91 -0.91; O 2.16 1.00 -1.97; Zn 0.65 1.99 -2.39; O 2.52 -2.08 -0.16; O 0.69 -2.08 2.46", "imaginary_wavenumber_cm⁻¹": 110}, "end": {"hydrogen_is": "a hydroxyl", "hydrogen": [{"nearest_O_Å": 1.001, "next_O_Å": 1.71, "between_those_O_Å": 2.67, "nearest_O's_metals": "In at 2.09 Å (4 O), In at 2.12 Å (6 O)", "Bader_charge_e": 0.61}]}, "end_over_the_start_eV": {"r²SCAN": 0.2, "HSE06": 0.26, "DD-PBE0": 0.26, "HISS": 0.35, "HSE06, relaxed": 0.24}, "barrier_eV": {"r²SCAN": 0.57, "HSE06": 0.67, "DD-PBE0": 0.67, "HISS": 0.8, "HSE06, relaxed": 0.64}, "barrier's_range_across_methods": {"eV": 0.23, "percent_of_their_mean": 34}, "zero-point_change_eV": -0.02, "rates": {"100 °C": {"prefactor_THz": 12.0, "log10_of_the_rate_per_second": {"r²SCAN": 5.4, "HSE06": 4.0, "DD-PBE0": 4.1, "HISS": 2.2, "HSE06, relaxed": 4.4}, "range_in_decades": 3.1, "H's_rate_over_D's": 1.0}, "250 °C": {"prefactor_THz": 11.0, "log10_of_the_rate_per_second": {"r²SCAN": 7.5, "HSE06": 6.6, "DD-PBE0": 6.6, "HISS": 5.3, "HSE06, relaxed": 6.9}, "range_in_decades": 2.2, "H's_rate_over_D's": 1.0}, "400 °C": {"prefactor_THz": 11.0, "log10_of_the_rate_per_second": {"r²SCAN": 8.8, "HSE06": 8.0, "DD-PBE0": 8.0, "HISS": 7.0, "HSE06, relaxed": 8.2}, "range_in_decades": 1.7, "H's_rate_over_D's": 1.0}}}, {"hop": "the proton moves to another O", "saddles_on_the_way": 2, "H_moves_Å": [3.6], "film's_change": {"furthest_move": "In by 1.14 Å", "move_over_0.5_Å": "1 In and 1 O", "bonds_broken": "5 In–O", "bonds_made": "1 In–O"}, "saddle": {"its_unstable_mode_moves_most": "H", "hydrogen": [{"nearest_O_Å": 1.218, "next_O_Å": 1.24, "between_those_O_Å": 2.46, "nearest_O's_metals": "In at 2.18 Å (6 O), In at 2.19 Å (5 O), In at 2.29 Å (5 O)", "Bader_charge_e": 0.6}], "atoms_within_3.5_Å_of_the_moving_H_xyz": "H 0.00 0.00 0.00; O 0.81 0.91 0.09; O -0.81 -0.92 -0.19; In 1.84 -0.45 -1.43; In -2.04 0.01 1.33; In -0.41 2.12 -1.26; O 0.42 0.62 -2.55; O -2.19 1.55 -0.13; O 0.46 -1.78 2.12; In 0.19 -2.87 0.33; Zn -2.45 -0.96 -1.26; In 1.30 1.51 2.13; O -0.66 0.98 2.67; O 2.26 -1.92 -0.08", "imaginary_wavenumber_cm⁻¹": 926}, "end": {"hydrogen_is": "a hydroxyl", "hydrogen": [{"nearest_O_Å": 1.01, "next_O_Å": 1.54, "between_those_O_Å": 2.55, "nearest_O's_metals": "Zn at 2.00 Å (4 O), In at 2.18 Å (6 O), In at 2.26 Å (6 O)", "Bader_charge_e": 0.62}]}, "end_over_the_start_eV": {"r²SCAN": -0.22, "HSE06": -0.35, "DD-PBE0": -0.34, "HISS": -0.47, "HSE06, relaxed": -0.36}, "barrier_eV": {"r²SCAN": 0.64, "HSE06": 0.58, "DD-PBE0": 0.58, "HISS": 0.54, "HSE06, relaxed": 0.58}, "barrier's_range_across_methods": {"eV": 0.1, "percent_of_their_mean": 17}, "zero-point_change_eV": -0.07, "other_saddles_that_slow_it": [{"over_r²SCAN's_highest_eV": {"r²SCAN": -0.05, "HSE06": -0.04, "DD-PBE0": -0.04, "HISS": -0.04}, "imaginary_wavenumber_cm⁻¹": 82, "zero-point_change_eV": 0.02, "prefactor_THz": {"100 °C": 1.7, "250 °C": 2.1, "400 °C": 2.3}}], "rates": {"100 °C": {"prefactor_THz": 41.0, "log10_of_the_rate_per_second": {"r²SCAN": 4.2, "HSE06": 4.9, "DD-PBE0": 4.8, "HISS": 5.5, "HSE06, relaxed": 4.8}, "range_in_decades": 1.2, "H's_rate_over_D's": 1.5}, "250 °C": {"prefactor_THz": 17.0, "log10_of_the_rate_per_second": {"r²SCAN": 6.5, "HSE06": 7.0, "DD-PBE0": 7.0, "HISS": 7.4, "HSE06, relaxed": 7.0}, "range_in_decades": 0.9, "H's_rate_over_D's": 1.5}, "400 °C": {"prefactor_THz": 10.0, "log10_of_the_rate_per_second": {"r²SCAN": 7.8, "HSE06": 8.2, "DD-PBE0": 8.1, "HISS": 8.5, "HSE06, relaxed": 8.1}, "range_in_decades": 0.7, "H's_rate_over_D's": 1.5}}, "notes": ["Its rates, and H's over D's (in r²SCAN), count the other saddle given too, while the barrier and the prefactor beside them are those of r²SCAN's highest alone. A height over it is from single points at both saddles, as the search left them, with spin tested only at a narrow gap. Relaxed HSE06 takes HSE06's."]}, {"hop": "the proton moves to another O", "saddles_on_the_way": 1, "H_moves_Å": [1.93], "film's_change": {"furthest_move": "In by 1.16 Å", "move_over_0.5_Å": "2 In and 3 O", "bonds_broken": "2 In–O", "bonds_made": "3 In–O"}, "saddle": {"its_unstable_mode_moves_most": "H", "hydrogen": [{"nearest_O_Å": 1.187, "next_O_Å": 1.28, "between_those_O_Å": 2.47, "nearest_O's_metals": "Zn at 2.07 Å (4 O), In at 2.17 Å (4 O), In at 2.26 Å (6 O)", "Bader_charge_e": 0.61}], "atoms_within_3.5_Å_of_the_moving_H_xyz": "H 0.00 0.00 0.00; O -0.43 1.11 0.02; O 0.38 -1.22 -0.06; In -1.11 -1.58 -1.43; Zn 0.66 1.96 -1.53; In -0.50 1.34 2.17; O 1.10 0.10 2.45; In 0.53 -1.93 1.93; O -1.76 0.16 -2.30; O 1.14 0.50 -2.76; In -2.23 1.83 -1.14; O -1.48 -1.94 2.12; O -2.89 -1.57 -0.17", "imaginary_wavenumber_cm⁻¹": 814}, "end": {"hydrogen_is": "a hydroxyl", "hydrogen": [{"nearest_O_Å": 0.991, "next_O_Å": 1.78, "between_those_O_Å": 2.62, "nearest_O's_metals": "In at 2.12 Å (6 O), In at 2.18 Å (6 O), In at 2.64 Å (6 O)", "Bader_charge_e": 0.59}]}, "end_over_the_start_eV": {"r²SCAN": 0.21, "HSE06": 0.28, "DD-PBE0": 0.27, "HISS": 0.36, "HSE06, relaxed": 0.26}, "barrier_eV": {"r²SCAN": 0.76, "HSE06": 0.82, "DD-PBE0": 0.83, "HISS": 0.89, "HSE06, relaxed": 0.82}, "barrier's_range_across_methods": {"eV": 0.13, "percent_of_their_mean": 15}, "zero-point_change_eV": -0.12, "rates": {"100 °C": {"prefactor_THz": 190.0, "log10_of_the_rate_per_second": {"r²SCAN": 4.0, "HSE06": 3.1, "DD-PBE0": 3.1, "HISS": 2.3, "HSE06, relaxed": 3.2}, "range_in_decades": 1.7, "H's_rate_over_D's": 3.6}, "250 °C": {"prefactor_THz": 66.0, "log10_of_the_rate_per_second": {"r²SCAN": 6.5, "HSE06": 5.9, "DD-PBE0": 5.9, "HISS": 5.3, "HSE06, relaxed": 5.9}, "range_in_decades": 1.2, "H's_rate_over_D's": 2.6}, "400 °C": {"prefactor_THz": 38.0, "log10_of_the_rate_per_second": {"r²SCAN": 7.9, "HSE06": 7.4, "DD-PBE0": 7.4, "HISS": 6.9, "HSE06, relaxed": 7.4}, "range_in_decades": 0.9, "H's_rate_over_D's": 2.2}}}]}, {"charge": "−1", "start": {"hydrogen_is": "H on metal", "hydrogen": [{"nearest_O_Å": 2.424, "its_metals": "In at 1.82 Å (4 O), In at 2.10 Å (6 O)", "Bader_charge_e": -0.44}]}, "search": "40 relaxations at neighbouring places, 17 NEBs and 15 saddles", "ionising": "It can give electrons to the conduction band, as it becomes a hydroxyl. In r²SCAN the lowest such way found has its top 1.08 eV over the start. That is only an upper bound, and has no rate, since the band lies well over its true edge at this k-point.", "hops": [{"hop": "H moves among the metals", "saddles_on_the_way": 2, "H_moves_Å": [3.06], "film's_change": {"furthest_move": "O by 2.01 Å", "move_over_0.5_Å": "3 O and 1 Zn", "bonds_broken": "1 In–O and 4 Zn–O", "bonds_made": "3 In–O and 2 Zn–O"}, "saddle": {"its_unstable_mode_moves_most": "O", "hydrogen": [{"nearest_O_Å": 2.492, "its_metals": "Zn at 1.71 Å (3 O), In at 1.98 Å (4 O)", "Bader_charge_e": -0.43}], "moving_O's_metals": "Zn at 1.92 Å (3 O), In at 2.09 Å (5 O), In at 2.11 Å (4 O)", "atoms_within_3.5_Å_of_the_moving_O_xyz": "O 0.00 0.00 0.00; Zn -1.45 1.06 -0.67; In 0.14 -0.64 1.99; In 0.90 -0.20 -1.90; H -0.60 1.08 -2.17; O 2.22 0.04 1.79; O 2.10 -1.70 -1.03; Zn 2.06 1.84 1.13; O -1.97 -0.35 2.30; O 0.39 -2.74 1.51; O -3.12 -0.01 -1.06; O -2.46 2.17 0.59; In 0.60 -3.29 -0.62", "imaginary_wavenumber_cm⁻¹": 74}, "end": {"hydrogen_is": "H on metal", "hydrogen": [{"nearest_O_Å": 2.694, "its_metals": "Zn at 1.61 Å (3 O), In at 2.06 Å (4 O)", "Bader_charge_e": -0.42}]}, "end_over_the_start_eV": {"r²SCAN": 0.12, "HSE06": 0.28, "DD-PBE0": 0.27, "HISS": 0.36}, "barrier_eV": {"r²SCAN": 0.46, "HSE06": 0.59, "DD-PBE0": 0.58, "HISS": 0.74, "HSE06, relaxed": 0.57}, "barrier's_range_across_methods": {"eV": 0.28, "percent_of_their_mean": 47}, "zero-point_change_eV": -0.04, "rates": {"100 °C": {"prefactor_THz": 5.5, "log10_of_the_rate_per_second": {"r²SCAN": 6.5, "HSE06": 4.8, "DD-PBE0": 4.9, "HISS": 2.8, "HSE06, relaxed": 5.1}, "range_in_decades": 3.7, "H's_rate_over_D's": 1.1}, "250 °C": {"prefactor_THz": 4.4, "log10_of_the_rate_per_second": {"r²SCAN": 8.2, "HSE06": 7.0, "DD-PBE0": 7.0, "HISS": 5.6, "HSE06, relaxed": 7.2}, "range_in_decades": 2.7, "H's_rate_over_D's": 1.1}, "400 °C": {"prefactor_THz": 4.0, "log10_of_the_rate_per_second": {"r²SCAN": 9.2, "HSE06": 8.2, "DD-PBE0": 8.2, "HISS": 7.1, "HSE06, relaxed": 8.3}, "range_in_decades": 2.1, "H's_rate_over_D's": 1.0}}, "notes": ["At the end, relaxing in HSE06 led to another structure, with a move of 0.5 Å, so that has no value."]}, {"hop": "H moves among the metals", "saddles_on_the_way": 1, "H_moves_Å": [2.81], "film's_change": {"furthest_move": "O by 1.35 Å", "move_over_0.5_Å": "2 O and 1 Zn", "bonds_broken": "3 In–O and 3 Zn–O", "bonds_made": "2 In–O and 2 Zn–O"}, "saddle": {"its_unstable_mode_moves_most": "H", "hydrogen": [{"nearest_O_Å": 2.389, "its_metals": "In at 1.89 Å (4 O), In at 2.28 Å (6 O), In at 2.34 Å (4 O)", "Bader_charge_e": -0.46}], "atoms_within_3.5_Å_of_the_moving_H_xyz": "H 0.00 0.00 0.00; In 0.74 1.65 0.55; In 0.47 -1.29 1.82; In 0.57 -1.24 -1.90; O 1.39 -1.94 -0.06; O -0.80 2.16 -0.89; O 2.02 0.28 1.60; Zn -2.03 0.91 -1.62; O -1.65 -1.32 1.80; O -1.37 -0.76 -2.38; O -0.12 2.40 2.30; O 3.09 0.02 -1.38; O -3.43 -0.14 -0.49", "imaginary_wavenumber_cm⁻¹": 194}, "end": {"hydrogen_is": "H on metal", "hydrogen": [{"nearest_O_Å": 2.44, "its_metals": "In at 1.82 Å (4 O), In at 2.20 Å (4 O)", "Bader_charge_e": -0.43}]}, "end_over_the_start_eV": {"r²SCAN": 0.44, "HSE06": 0.35, "DD-PBE0": 0.36, "HISS": 0.32, "HSE06, relaxed": 0.33}, "barrier_eV": {"r²SCAN": 0.73, "HSE06": 0.63, "DD-PBE0": 0.63, "HISS": 0.62, "HSE06, relaxed": 0.6}, "barrier's_range_across_methods": {"eV": 0.13, "percent_of_their_mean": 19}, "zero-point_change_eV": 0.01, "rates": {"100 °C": {"prefactor_THz": 1.1, "log10_of_the_rate_per_second": {"r²SCAN": 2.2, "HSE06": 3.5, "DD-PBE0": 3.5, "HISS": 3.7, "HSE06, relaxed": 3.9}, "range_in_decades": 1.7, "H's_rate_over_D's": 1.4}, "250 °C": {"prefactor_THz": 1.1, "log10_of_the_rate_per_second": {"r²SCAN": 5.0, "HSE06": 6.0, "DD-PBE0": 5.9, "HISS": 6.1, "HSE06, relaxed": 6.2}, "range_in_decades": 1.2, "H's_rate_over_D's": 1.3}, "400 °C": {"prefactor_THz": 1.1, "log10_of_the_rate_per_second": {"r²SCAN": 6.6, "HSE06": 7.3, "DD-PBE0": 7.3, "HISS": 7.4, "HSE06, relaxed": 7.5}, "range_in_decades": 0.9, "H's_rate_over_D's": 1.2}}}]}], "note_on_the_runs": "A run of rough relaxations has up to four, with the time of all and the steps of the longest.", "run_times": ["rough r²SCAN relaxations of a search, in our DFT code, 11 runs (169 atoms): 97 to 716 s each on 4 vCPUs (AMD EPYC).", "rough r²SCAN bands, with their saddles and descents, in our DFT code, 57 runs (169 atoms): 83 to 1,534 s each on 8 vCPUs (AMD EPYC, Intel Xeon).", "r²SCAN saddle search and single point, in our DFT code, 6 runs (169 atoms): 180 to 227 s each on 8 vCPUs (AMD EPYC).", "single points in HSE06, DD-PBE0, HISS, with the search for lower states, in our DFT code, 10 runs (169 atoms): 38 to 76 s each on one H200.", "HSE06 saddle search and single point, in our DFT code, 5 runs (169 atoms): 28 to 33 s each on one H200.", "r²SCAN relaxation and single point, in our DFT code, 5 runs (169 atoms): 166 to 219 s each on 8 vCPUs (AMD EPYC).", "HSE06 relaxation and single point, in our DFT code, 5 runs (169 atoms): 24 to 42 s each on one H200.", "the whole cell's rough r²SCAN force constants, by finite differences, in our DFT code, 7 runs (169 atoms): 151 to 199 s each on one H200.", "rough r²SCAN relaxations of a search, in our DFT code, 5 runs (169 atoms): 245 to 414 s each on 8 vCPUs (AMD EPYC).", "the whole cell's rough r²SCAN force constants, by finite differences, in our DFT code (169 atoms): 184 s on one H100.", "single points in r²SCAN, HSE06, DD-PBE0, HISS, with the search for lower states, in our DFT code, 2 runs (169 atoms): 44 to 50 s each on one H100."]}